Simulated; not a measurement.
{"formula": "Ti2FeNiIr2Al2", "space_group": "P-4m2", "property": "Mössbauer parameters", "of": {"nucleus": "193Ir"}, "method": {"name": "r²SCAN", "program": "dft", "known_error": "These runs use the DFT code's usual PAW data, as the ground state did."}, "notes": ["The hyperfine field rests on the calculated magnetic order, leaves out its orbital and dipolar parts, which can be as large, and isn't given as a value. It has hardly been tested at this nucleus, and may be several times off.", "Spin–orbit coupling is left out, which can move the gradients at and beside Ir. In our tests it moved some heavy elements' by next to nothing, and Bi's in Bi₂Se₃ by over half.", "The gradients are those of the magnetic state, whose order, uneven filling of the orbitals or slight distortion can give a site a gradient or an asymmetry that the structure's symmetry forbids.", "The remaining notes are on the crystal's structure and ground state.", "r²SCAN can give a metal moments that are too large, or that the real one lacks, and can choose the wrong order."], "values": {"sites": {"Ir1": {"isomer_shift_mm_per_s": 1.4, "quadrupole_splitting_mm_per_s": 1.32, "Vzz_1e21_V_per_m2": 8.55, "asymmetry": 0, "Vzz_axis": "along c", "contact_hyperfine_field_T": null}, "Ir2": {"isomer_shift_mm_per_s": 1.2, "quadrupole_splitting_mm_per_s": -1.36, "Vzz_1e21_V_per_m2": -8.81, "asymmetry": 0, "Vzz_axis": "along c", "contact_hyperfine_field_T": null}}, "mean_isomer_shift_mm_per_s": 1.3}, "structure": {"cell": {"a": 4.251, "c": 5.94}, "sites": [["Ti", "2g", 0, 0.5, 0.2454], ["Fe", "1a", 0, 0, 0], ["Ni", "1c", 0.5, 0.5, 0.5], ["Ir", "1b", 0.5, 0.5, 0], ["Ir", "1d", 0, 0, 0.5], ["Al", "2g", 0, 0.5, 0.7497]], "relaxed_in": "r²SCAN", "starting_structure": "a calculated one from the Open Quantum Materials Database"}, "ground_state": {"method": "r²SCAN", "program": "dft", "energy_above_hull_meV_per_atom": 0, "magnetic_order": "antiferromagnetic"}, "notes_on_the_results": {"notes": ["The parameters are for atoms at rest. Velocities are for the γ ray of 73 keV. The splitting has the sign of eQVzz, for the ground level's tabulated quadrupole moment Q of +751 mb (Stone, IAEA, INDC(NDS)-0833, 2021). A site's number counts its element's sites in the structure's order.", "At Ir1 the calculation gives a contact hyperfine field of zero.", "At Ir2 the calculation gives a contact hyperfine field of zero.", "By Löwdin's projections in the DFT code, Ir1's d orbitals hold 8.07 electrons, and dxy + dx²−y² − (dxz + dyz)/2 − dz² is −0.02, with z along the axis of Vzz; Ir2's d orbitals hold 8.11 electrons, and dxy + dx²−y² − (dxz + dyz)/2 − dz² is +0.04, with z along the axis of Vzz. These counts move charge from anions to cations, so they compare only between sites with like neighbours, and to about 0.03 electron. A positive imbalance makes Vzz more positive, but uneven p orbitals, which aren't counted, often outweigh it.", "The isomer shift is against Ir metal, from the density at the nucleus by a straight line that is fitted to the measured shifts of 7 sites. So few sites make the known error itself unsure, and five of them are complex ions, which we calculated in salts of our own choice."]}, "run_times": {"this_property": ["r²SCAN single point with electric field gradients (16 atoms, 864 k-points, spin-polarised): 3.3 min on 16 vCPUs (Intel Xeon).", "r²SCAN single point with electric field gradients on a coarser k-mesh as a check (16 atoms, 432 k-points, spin-polarised): 1.9 min on 4 vCPUs (Intel Xeon).", "r²SCAN single point (16 atoms, 432 k-points, spin-polarised): 78 s on 16 vCPUs (AMD EPYC).", "Together these used 81 vCPU-minutes."]}}